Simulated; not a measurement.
{"formula": "CaGe(PO4)2", "space_group": "C2/m", "property": "electric field gradients and quadrupole couplings", "method": {"name": "r²SCAN", "program": "dft", "known_error": "In our tests on 74 crystals, 83 quadrupole couplings of various elements lay typically 10% from the measured ones, and within 25% four times in five, though small ones can be far off."}, "notes": ["The gradients are for atoms at rest. Vzz is the tensor's principal value of largest size. A coupling is the size of eQVzz/h, for the isotope's tabulated quadrupole moment Q (Stone, IAEA, INDC(NDS)-0833, 2021). A site's number counts its element's sites in the structure's order.", "The remaining notes are on the crystal's structure and ground state.", "A measured crystal that otherwise matches it is reported with a distortion to a lower symmetry, which the calculated one lacks.", "The gap in r²SCAN is typically 20 to 30% too narrow, by our tests."], "values": {"sites": {"Ca": {"Vzz_1e21_V_per_m2": -3.9, "asymmetry": 0.72, "isotope": "43Ca", "quadrupole_coupling_size_MHz": 3.84, "highest_NQR_line_MHz": 0.778}, "Ge": {"Vzz_1e21_V_per_m2": -5.04, "asymmetry": 0.25, "isotope": "73Ge", "quadrupole_coupling_size_MHz": 23.9, "highest_NQR_line_MHz": 3.96}, "P": {"Vzz_1e21_V_per_m2": -3.31, "asymmetry": 0.04}, "O1": {"Vzz_1e21_V_per_m2": 12.9, "asymmetry": 0.48, "Vzz_axis": "at 18° to its shortest bond (to P)", "isotope": "17O", "quadrupole_coupling_size_MHz": 8.0, "highest_NQR_line_MHz": 2.3}, "O2": {"Vzz_1e21_V_per_m2": 7.78, "asymmetry": 0.31, "Vzz_axis": "towards a neighbouring P", "isotope": "17O", "quadrupole_coupling_size_MHz": 4.81, "highest_NQR_line_MHz": 1.42}, "O3": {"Vzz_1e21_V_per_m2": 11.2, "asymmetry": 0.53, "Vzz_axis": "at 18° to its shortest bond (to P)", "isotope": "17O", "quadrupole_coupling_size_MHz": 6.92, "highest_NQR_line_MHz": 1.98}}}, "structure": {"cell": {"a": 7.742, "b": 5.112, "c": 6.992, "beta": 92.7}, "sites": [["Ca", "2a", 0, 0, 0], ["Ge", "2c", 0, 0, 0.5], ["P", "4i", 0.3635, 0, 0.7167], ["O", "4i", 0.2338, 0, 0.5452], ["O", "4i", 0.2937, 0, 0.913], ["O", "8j", 0.0208, 0.2514, 0.3021]], "relaxed_in": "r²SCAN", "starting_structure": "a calculated one from the Open Quantum Materials Database"}, "ground_state": {"method": "r²SCAN", "program": "dft", "energy_above_hull_meV_per_atom": 0, "magnetic_order": "none"}, "notes_on_the_results": {"notes": ["By Löwdin's projections, O1's p orbital along the axis of Vzz holds 1.50 electrons, and the two across it 1.81 each on average; O2's p orbital along the axis of Vzz holds 1.57 electrons, and the two across it 1.76 each on average; O3's p orbital along the axis of Vzz holds 1.51 electrons, and the two across it 1.79 each on average. These counts move charge from anions to cations, so they compare only between sites with like neighbours, and to about 0.03 electron. In our tests such counts followed large changes of a gradient, but not always those of about 10%."]}, "run_times": {"this_property": ["r²SCAN single point with electric field gradients (12 atoms, 288 k-points): 15 s on 4 vCPUs (AMD EPYC).", "r²SCAN single point (12 atoms, 288 k-points): 18 s on 4 vCPUs (AMD EPYC).", "Together these used 2.2 vCPU-minutes."]}}